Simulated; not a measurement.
{"formula": "CsWO2F3", "space_group": "Imma", "property": "effective masses", "method": {"name": "r²SCAN without spin–orbit coupling or phonons, as the bare bands' conductivity masses, averaged over each edge's carriers at 300 K", "program": "The DFT code and BoltzTraP2 26.3.1"}, "notes": ["A carrier's mass is the harmonic mean over directions.", "The distance to the next band is the least at one k-point, among the states within 0.1 eV of the edge.", "Spin–orbit coupling on its heavy atoms can change the masses markedly.", "Values are capped at 50 mₑ. A heavier mass is only rough, and the interpolation's noise can make it far too light.", "Coordinates of k are in the reciprocal axes of the conventional cell.", "The remaining notes are on the crystal's structure and ground state.", "In a wide-gap oxide of Ti, V, Nb, Ta, Mo or W, the gap in r²SCAN is typically 0 to 15% below the measured edge of absorption, by our tests.", "With spin–orbit coupling a gap in r²SCAN is usually too narrow, so it needn't be nearer the real one than the gap without."], "caution": "Some of these results are doubtful; see the notes after them.", "values": {"electron_mass_mₑ": 3.7, "electron_masses_by_direction_mₑ": {"along a": 2.5, "along b": 2.6, "along c": 31}, "electron_density_of_states_mass_mₑ": 5.8, "effective_density_of_conduction_states_at_300_K_per_cm3": 3.5e+20, "conduction_bottom_at": "zone-boundary point k = (0, 0.5, 0.5)", "distance_to_the_next_conduction_band_eV": 0.03, "hole_mass_mₑ": 4.5, "hole_masses_by_direction_mₑ": {"along a": 1.6, "along c": 21, "along b": "over 50"}, "hole_density_of_states_mass_mₑ": 7.6, "effective_density_of_valence_states_at_300_K_per_cm3": 5.2e+20, "valence_top_at": "zone-boundary point k = (0, 0, 1)", "distance_to_the_next_valence_band_eV": 0.11}, "structure": {"cell": {"a": 5.642, "b": 6.387, "c": 14.409}, "sites": [["Cs", "4e", 0, 0.25, 0.6235], ["W", "4e", 0, 0.25, 0.1365], ["O", "8i", 0.2364, 0.25, 0.0615], ["F", "4c", 0.25, 0.25, 0.25], ["F", "8h", 0, 0.0389, 0.8314]], "relaxed_in": "r²SCAN", "starting_structure": "a calculated one from the Open Quantum Materials Database"}, "ground_state": {"method": "r²SCAN", "program": "dft", "energy_above_hull_meV_per_atom": 4, "magnetic_order": "none"}, "notes_on_the_results": {"notes": ["Holes, whose edge lies at the zone-boundary point k = (0, 0, 1): 1.65 mₑ along a, 21.1 along c and 110 along b, with a harmonic mean of 4.52. Their density-of-states mass, with all bands and valleys, is 7.55 mₑ. At the edge's own wavevector, the next band lies 0.26 eV lower. Among the states within 0.1 eV of the edge, that vertical distance falls to about 0.11 eV."], "on_the_method": {"known_error": "We have no test on bands as narrow as its electrons' and holes', whose masses depend strongly on the functional, and whose real carriers often hop as small polarons."}}, "run_times": {"this_property": ["r²SCAN single point with band energies, 2 runs (14 atoms, 32 k-points): 12 s (bands at 1 k-point) and 16 s (bands at 40 k-points) on 4 vCPUs (Intel Xeon).", "r²SCAN single point with band energies, 4 runs (14 atoms, 32 k-points): from 10 s to 34 s (both of those: bands at 320 k-points) on 16 vCPUs, summing to 78 s.", "BoltzTraP2, band interpolation and Boltzmann transport (14 atoms, 7 bands, 507 irreducible k-points): 4 s on 4 vCPUs (AMD EPYC).", "Together these used 23 vCPU-minutes."]}}